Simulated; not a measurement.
{"formula": "Y4Zr3O12", "space_group": "P-1", "property": "relaxed structure and formation energy", "method": {"name": "r²SCAN", "program": "dft", "known_error": "On oxides and halides in our tests, it missed measured formation enthalpies by 0.07 eV per atom and volumes by 1% on average. Its competing phases and elements may have used any of our builds. Put on one zero, their energies agreed within 0.13 meV per atom in nine of ten, but about one magnetic run in fifty ended in another state."}, "notes": ["A learned potential took the relaxation's first steps, and DFT finished it. No distortion of lower symmetry was looked for, except any that an order of spins or orbitals brings, so the crystal may be unstable against one.", "The hull is built from a list of measured and predicted phases of these elements, in the same method. Most of those were relaxed by a learned potential and then loosely by DFT, which in a few left the potential's cell as it was.", "In our tests the cohesive energies of 22 transition metals missed by 0.4 eV per atom on average, and a compound carries its elements' errors in proportion.", "A label such as Y1 counts that element's sites, in the structure's order.", "The formation energy is relative to hcp Y (ferromagnetic in r²SCAN, unlike the real metal; the moments lower that metal by about 40 meV per Y atom), ω-Zr (lower in r²SCAN than its usual form) and O₂ molecules.", "The relaxed crystal is itself among the listed phases, one from the Materials Project.", "The gap in r²SCAN is typically 20 to 30% too narrow, by our tests."], "values": {"formation_energy_eV_per_atom": -3.844, "energy_above_hull_meV_per_atom": 0, "cohesive_energy_eV_per_atom": 7.4, "band_gap_eV": 4.71, "gap_is_direct": false, "least_direct_gap_eV": 4.86, "density_g_per_cm3": 5.41, "volume_Å3_per_atom": 13.26, "magnetic_order": "none", "dimensions_of_bonding": 3, "is_polar": false, "nearest_neighbours_Å": {"Zr–O": 2.06, "Y–O": 2.21}, "neighbours": {"Y1 and Y2": "7 O at 2.21 to 2.54 Å", "Zr1 and Zr2": "6 O at 2.06 to 2.21 Å", "O1": "2 Zr at 2.10 Å and 1 Y at 2.31 Å", "O2 and O3": "2 Zr at 2.09 to 2.21 Å and 2 Y at 2.21 to 2.54 Å", "O4, O5 and O6": "1 Zr at 2.06 to 2.16 Å and 3 Y at 2.22 to 2.44 Å"}, "shortest_distances_of_other_pairs_Å": {"Zr–Zr": 3.43, "Y–Zr": 3.47, "Y–Y": 3.55}, "lowest_mixture_of_other_formulas": [{"formula": "Y2Zr4O11", "space_group": "Cm", "share_of_atoms": 0.671, "formation_energy_eV_per_atom": -3.811, "structure_is_from": "our own calculations"}, {"formula": "Y2O3", "space_group": "Ia-3", "share_of_atoms": 0.329, "formation_energy_eV_per_atom": -3.871, "structure_is_from": "the Materials Project"}], "energy_above_that_mixture_meV_per_atom": -13}, "structure": {"cell": {"a": 6.318, "b": 6.37, "c": 6.552, "alpha": 99.88, "beta": 98.48, "gamma": 99.61}, "sites": [["Y", "2i", 0.3027, 0.1345, 0.6097], ["Y", "2i", 0.3871, 0.6996, 0.8659], ["Zr", "1a", 0, 0, 0], ["Zr", "2i", 0.1518, 0.6025, 0.3301], ["O", "2i", 0.0224, 0.6788, 0.8823], ["O", "2i", 0.0787, 0.9126, 0.3046], ["O", "2i", 0.1716, 0.4303, 0.5746], ["O", "2i", 0.3138, 0.0662, 0.9406], ["O", "2i", 0.4114, 0.8115, 0.5657], ["O", "2i", 0.4137, 0.5837, 0.1795]], "relaxed_in": "r²SCAN", "before_relaxation": {"source": "a calculated one from the Materials Project", "space_group": "P-1", "cell": {"a": 6.324, "b": 6.369, "c": 6.542, "alpha": 99.84, "beta": 98.5, "gamma": 99.62}, "sites": [["Y", "2i", 0.303, 0.1347, 0.6093], ["Y", "2i", 0.3875, 0.6996, 0.8658], ["Zr", "1a", 0, 0, 0], ["Zr", "2i", 0.1511, 0.6026, 0.3291], ["O", "2i", 0.0234, 0.6785, 0.8839], ["O", "2i", 0.0785, 0.9132, 0.3048], ["O", "2i", 0.1713, 0.43, 0.5742], ["O", "2i", 0.3139, 0.0666, 0.941], ["O", "2i", 0.4107, 0.8117, 0.5653], ["O", "2i", 0.4136, 0.5831, 0.1793]]}}, "notes_on_the_results": {"notes": ["Through its 7 O, Y1 shares edges with 5 Y and 4 Zr, and corners with 1 Y and 2 Zr. Through its 7 O, Y2 shares edges with 5 Y and 3 Zr, and corners with 1 Y and 3 Zr. Through its 6 O, Zr1 shares edges with 4 Y, and corners with 4 Y and 4 Zr (Zr–O–Zr 121 to 141°). Through its 6 O, Zr2 shares edges with 5 Y and 1 Zr, and corners with 3 Y and 2 Zr (Zr–O–Zr 121 to 141°).", "Another structure of this formula, one from the Materials Project in space group P-1 too but with its atoms arranged differently, lies 7 meV per atom above the crystal.", "No moments survive from a start with parallel spins.", "The band gap is indirect, from a point near k = (0.04, 0.36, −0.3) to the zone-boundary point k = (0.5, 0, 0). The least direct gap lies at the zone-boundary point k = (0.5, 0, 0). Here k is in the reciprocal axes of the conventional cell."]}, "run_times": {"relaxation_and_ground_state": ["The learned potential PET-MAD, first guess at the structure, which DFT may not use (19 atoms): 13 s on 4 vCPUs (Intel Xeon).", "r²SCAN single point, 2 runs (19 atoms): 24 s (168 k-points) and 25 s (48 k-points, spin-polarised) on 4 vCPUs.", "r²SCAN relaxation (19 atoms, 48 k-points, 5 steps): 26 s on 4 vCPUs (Intel Xeon 6975P-C).", "r²SCAN single point with band energies (19 atoms, 48 k-points, bands at 155 k-points): 3 s on one H100 GPU.", "r²SCAN single point with band energies (19 atoms, 48 k-points, bands at 37 k-points): 14 s on 4 vCPUs (Intel Xeon 6975P-C).", "r²SCAN single point with band energies (19 atoms, 48 k-points, bands at 15 k-points): 29 s on 16 vCPUs (Intel Xeon).", "Together these used 15 vCPU-minutes and 3 s of an H100."]}}